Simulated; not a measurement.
{"formula": "LaInGe", "space_group": "Cmcm", "property": "relaxed structure and formation energy", "method": {"name": "r²SCAN", "program": "dft", "known_error": "On alloys and other crystals with few anions or none in our tests, it missed measured formation enthalpies by 0.05 eV per atom and volumes by 1.5% on average. Its competing phases and elements may have used any of our builds. Put on one zero, their energies agreed within 0.13 meV per atom in nine of ten, but about one magnetic run in fifty ended in another state."}, "notes": ["A learned potential took the relaxation's first steps, and DFT finished it. No distortion of lower symmetry was looked for, except any that an order of spins or orbitals brings, so the crystal may be unstable against one.", "The hull is built from a list of measured and predicted phases of these elements, in the same method. Most of those were relaxed by a learned potential and then loosely by DFT, which in a few left the potential's cell as it was.", "The states at the Fermi level are averaged over about 0.1 eV.", "The formation energy is relative to double hcp La, tetragonal In and diamond Ge."], "structure": {"cell": {"a": 4.499, "b": 11.034, "c": 6.239}, "sites": [["La", "4c", 0, 0.3153, 0.25], ["In", "4a", 0, 0, 0], ["Ge", "4c", 0, 0.6148, 0.25]], "relaxed_in": "r²SCAN", "before_relaxation": {"source": "a calculated one from the Alexandria database", "space_group": "Cmcm", "cell": {"a": 4.564, "b": 10.926, "c": 6.259}, "sites": [["La", "4c", 0, 0.3164, 0.25], ["In", "4a", 0, 0, 0], ["Ge", "4c", 0, 0.6178, 0.25]]}}, "values": {"formation_energy_eV_per_atom": -0.714, "energy_above_hull_meV_per_atom": 46, "cohesive_energy_eV_per_atom": 4.12, "band_gap_eV": 0.0, "states_at_fermi_level_per_eV_per_atom": 0.36, "unenhanced_sommerfeld_coefficient_mJ_per_K2_per_mol_of_atoms": 0.84, "density_g_per_cm3": 7.0, "volume_Å3_per_atom": 25.81, "magnetic_order": "none", "dimensions_of_bonding": 3, "is_polar": false, "nearest_neighbours_Å": {"In–Ge": 3.02, "La–Ge": 3.16}, "neighbours": {"La": "5 Ge (2 at 3.16, 2 at 3.21 and 1 at 3.30 Å) and 6 In (4 at 3.41 and 2 at 3.81 Å)", "In": "4 Ge at 3.02 Å, 2 In at 3.12 Å and 6 La (4 at 3.41 and 2 at 3.81 Å)", "Ge": "4 In at 3.02 Å and 5 La (2 at 3.16, 2 at 3.21 and 1 at 3.30 Å)"}, "lowest_mixture_of_other_formulas": [{"formula": "La3Ge5", "space_group": "Fdd2", "share_of_atoms": 0.381, "formation_energy_eV_per_atom": -0.855, "structure_is_from": "the Materials Project"}, {"formula": "LaIn3", "space_group": "P6_3/mmc", "share_of_atoms": 0.381, "formation_energy_eV_per_atom": -0.598, "structure_is_by_analogy": true}, {"formula": "La2InGe2", "space_group": "P4/mbm", "share_of_atoms": 0.238, "formation_energy_eV_per_atom": -0.868, "structure_is_from": "the Materials Project"}], "energy_above_that_mixture_meV_per_atom": 46}, "notes_on_the_results": {"notes": ["Another structure of this formula, one built by analogy with a form of LaAlGe, in space group I4_1md, lies 31 meV per atom above the crystal.", "No lower state came from starting with parallel spins."]}, "run_times": {"relaxation_and_ground_state": ["The learned potential PET-MAD, first guess at the structure, which DFT may not use (6 atoms): 12 s on 4 vCPUs (Intel Xeon).", "r²SCAN single point, 5 runs (6 atoms): from 9 s (240 k-points, light settings) to 18 s (240 k-points, spin-polarised, light settings) on 4 vCPUs (AMD EPYC), summing to 69 s.", "r²SCAN relaxation (6 atoms, 240 k-points, 6 steps): 25 s on 4 vCPUs (AMD EPYC).", "r²SCAN relaxation (6 atoms, 600 k-points, 4 steps): 10 s on 16 vCPUs (AMD EPYC).", "r²SCAN single point with band energies (6 atoms, 300 k-points, bands at 235 k-points): 10 s on 16 vCPUs (AMD EPYC).", "Together these used 12 vCPU-minutes."]}}